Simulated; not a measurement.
{"formula": "BaZrF6", "space_group": "Cmme", "property": "surface energy and band edges", "of": {"face": "(1 1 1)", "termination": "F (out of BaF2), with F at 1.14 Å, BaF (out of BaF2) at 1.53 Å and Zr at 1.79 Å beneath it as cut"}, "method": {"name": "r²SCAN on a slab, with HSE06 for the band edges that are marked so", "program": "dft", "known_error": "In our tests on ten faces, ionisation energies were on average 0.4 eV off in HSE06 and 0.8 in r²SCAN, and up to 1.1 and 1.7 too low (MgO), and seven faces' affinities 0.3 and 0.4 eV off on average, and up to 0.9 and 1.2; the surface energy is untested."}, "notes": ["The band edges are the crystal's own, and leave out the face's states in the gap.", "The cut isn't flat, but goes round some atoms.", "The cut breaks 17.3 Ba–F (2.61 to 2.93 Å) and 3.5 Zr–F (2.23 Å) bonds per nm², for the two new faces together.", "The slab is bare and stoichiometric. A learned potential (PET-OMat) chose its cut and starting positions, from which r²SCAN relaxed it, with its middle held. A reconstruction may have been missed.", "The remaining notes are on the crystal's structure and ground state.", "A real form can lie above another if it is made at high pressure or temperature. DFT can also misrank two forms, as r²SCAN puts rutile above anatase, and hcp Co above bcc.", "The gap of a halide in r²SCAN is typically 25 to 35% too narrow, by our tests."], "caution": "Some of these results are doubtful; see the notes after them.", "values": {"surface_energy_J_per_m2": 0.52, "ionisation_energy_eV": 9.12, "electron_affinity_eV": 1.93, "ionisation_energy_hse06_eV": 10.23, "electron_affinity_hse06_eV": 1.51, "gap_at_face_eV": 6.54, "filled_surface_states_above_valence_top_eV": 0.66, "tensile_surface_stress_averaged_over_directions_N_per_m": 0.7, "outer_atoms_move_out_from_slab_middle_A": {"F": 0.02}}, "structure": {"cell": {"a": 7.626, "b": 11.514, "c": 5.464}, "sites": [["Ba", "4g", 0, 0.25, 0.4377], ["Zr", "4a", 0.25, 0, 0], ["F", "8m", 0, 0.0658, 0.1586], ["F", "16o", 0.1924, 0.1265, 0.7518]], "relaxed_in": "r²SCAN", "starting_structure": "a measured one from the Crystallography Open Database", "slab": {"atoms": 80, "thickness_A": 20.7, "surface_cell": {"a": 6.91, "b": 8.81, "gamma": 72.2}}}, "ground_state": {"method": "r²SCAN", "program": "dft", "energy_above_hull_meV_per_atom": 9, "magnetic_order": "none"}, "notes_on_the_results": {"notes": ["The gap is wider than any in our tests, so the band edges may be off by more than in those.", "Another cut of this face, which the learned potential puts about as low or lower, wasn't calculated to the end or failed a check.", "The remaining notes are on the crystal's structure and ground state.", "The crystal lies 9 meV per atom above another structure of this formula, a measured one (COD 2106543) in space group P2_1/c."]}, "run_times": {"this_property": ["The learned potential PET-OMat, first guess at the structure, which DFT may not use (16 atoms): 8 s on 4 vCPUs (Intel Xeon).", "The learned potential PET-OMat, screening and relaxations of candidate slabs, 3 runs (at most 128 atoms): from 51 s (1 face) to 9.1 min (13 faces) on 16 vCPUs (AMD EPYC), summing to 12 min.", "r²SCAN relaxation in a fixed cell, 6 runs (cell with vacuum): from 31 s (48 atoms, 6 k-points, 9 steps) to 79 s (80 atoms, 6 k-points, 8 steps) on 16 vCPUs (Intel Xeon), summing to 4.7 min.", "r²SCAN single point, 8 runs (cell with vacuum): from 9 s (48 atoms, 4 k-points) to 50 s (96 atoms, 9 k-points) on 16 vCPUs, summing to 3.0 min.", "r²SCAN single point, 2 runs (cell with vacuum): 14 s (32 atoms, 6 k-points) and 39 s (64 atoms, 9 k-points) on 4 vCPUs (AMD EPYC).", "r²SCAN single point, 3 runs (16 atoms): from 8 s (54 k-points) to 16 s (48 k-points) on 4 vCPUs, summing to 36 s.", "r²SCAN single point with band energies, 3 runs (cell with vacuum): from 42 s (48 atoms, 12 k-points, bands at 29 k-points) to 3.2 min (80 atoms, 9 k-points, bands at 20 k-points) on 16 vCPUs, summing to 5.2 min.", "r²SCAN single point with band energies (16 atoms, 36 k-points, bands at 1 k-point): 12 s on 4 vCPUs (Intel Xeon).", "HSE06 single point with band energies (16 atoms, 36 k-points, bands at 3 k-points): 11 s on 16 vCPUs (AMD EPYC).", "HSE06 single point, 3 runs (cell with vacuum): from 44 s (32 atoms, 6 k-points) to 95 s (64 atoms, 4 k-points) on 16 vCPUs (Intel Xeon), summing to 3.9 min.", "r²SCAN relaxation in a fixed cell (64 atoms, 4 k-points, cell with vacuum, 5 steps): 3.1 min on 4 vCPUs (AMD EPYC 7R43).", "Together these used 8.1 vCPU-hours.", "These runs were for 4 cuts of its faces together."]}}